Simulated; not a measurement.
{"formula": "Y2O2S", "space_group": "P-3m1", "property": "relaxed structure and formation energy", "method": {"name": "r²SCAN", "program": "dft", "known_error": "On oxides and halides in our tests, it missed measured formation enthalpies by 0.07 eV per atom and volumes by 1% on average. Its competing phases and elements may have used any of our builds. Put on one zero, their energies agreed within 0.13 meV per atom in nine of ten, but about one magnetic run in fifty ended in another state."}, "notes": ["A learned potential took the relaxation's first steps, and DFT finished it. No distortion of lower symmetry was looked for, except any that an order of spins or orbitals brings, so the crystal may be unstable against one.", "The hull is built from a list of measured and predicted phases of these elements, in the same method. Most of those were relaxed by a learned potential and then loosely by DFT, which in a few left the potential's cell as it was.", "In our tests the cohesive energies of 22 transition metals missed by 0.4 eV per atom on average, and a compound carries its elements' errors in proportion.", "The formation energy is relative to hcp Y (ferromagnetic in r²SCAN, unlike the real metal; the moments lower that metal by about 40 meV per Y atom), O₂ molecules and orthorhombic S₈.", "The relaxed crystal is itself among the listed phases, one from the Materials Project.", "The gap in r²SCAN is typically 20 to 30% too narrow, by our tests."], "structure": {"cell": {"a": 3.792, "c": 6.6}, "sites": [["Y", "2d", "1/3", "2/3", 0.2831], ["O", "2d", "1/3", "2/3", 0.6292], ["S", "1a", 0, 0, 0]], "relaxed_in": "r²SCAN", "before_relaxation": {"source": "a calculated one from the Materials Project", "space_group": "P-3m1", "cell": {"a": 3.791, "c": 6.597}, "sites": [["Y", "2d", "1/3", "2/3", 0.2828], ["O", "2d", "1/3", "2/3", 0.6295], ["S", "1a", 0, 0, 0]]}}, "values": {"formation_energy_eV_per_atom": -3.516, "energy_above_hull_meV_per_atom": 0, "cohesive_energy_eV_per_atom": 6.89, "band_gap_eV": 3.41, "gap_is_direct": false, "least_direct_gap_eV": 3.77, "density_g_per_cm3": 4.89, "volume_Å3_per_atom": 16.44, "magnetic_order": "none", "dimensions_of_bonding": 3, "is_polar": false, "nearest_neighbours_Å": {"Y–O": 2.26, "Y–S": 2.88}, "neighbours": {"Y": "4 O (3 at 2.26 and 1 at 2.28 Å) and 3 S at 2.88 Å", "O": "4 Y (3 at 2.26 and 1 at 2.28 Å)", "S": "6 Y at 2.88 Å"}, "shortest_distances_of_other_pairs_Å": {"Y–Y": 3.6}, "lowest_mixture_of_other_formulas": [{"formula": "Y2O3", "space_group": "Ia-3", "share_of_atoms": 0.5, "formation_energy_eV_per_atom": -3.871, "structure_is_from": "the Materials Project"}, {"formula": "Y2OS2", "space_group": "P2_1/c", "share_of_atoms": 0.5, "formation_energy_eV_per_atom": -2.951, "structure_is_from": "the Materials Project"}], "energy_above_that_mixture_meV_per_atom": -105}, "measured": ["Measured: band gap 4.6 eV.", "Measured: band gap 4.7 eV.", "Measured: density 4.86 g/cm³.", "Measured: density 4.9 g/cm³ (Tb-activated phosphor).", "Measured: density 4.9 g/cm³ (hexagonal)."], "notes_on_the_results": {"notes": ["Through its 4 O and 3 S, Y shares edges with 12 Y, and corners with 3 Y.", "Another structure of this formula, one built by analogy with a form of Sc₂O₂S, in space group P6_3/mmc, lies 12 meV per atom above the crystal.", "No moments survive from a start with parallel spins.", "The band gap is indirect, from A to K. The least direct gap lies at Γ."]}, "run_times": {"relaxation_and_ground_state": ["r²SCAN single point, 2 runs (5 atoms): 5 s (144 k-points, spin-polarised) and 6 s (576 k-points) on 4 vCPUs (AMD EPYC).", "r²SCAN relaxation (5 atoms, 144 k-points, 5 steps): 6 s on 4 vCPUs (AMD EPYC).", "r²SCAN single point with band energies, 3 runs (5 atoms, 144 k-points): from 5 s (bands at 29 k-points) to 8 s (bands at 126 k-points) on 4 vCPUs (AMD EPYC), summing to 18 s.", "Together these used 2.3 vCPU-minutes."]}}